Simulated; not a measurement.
{"formula": "Ni2P5O16", "space_group": "P2/c", "property": "magnetic moments under pressure", "method": {"name": "r²SCAN+U (U = 2.4 eV on Ni), from cells of slightly less and more volume with the shape and atoms relaxed, at 0 K", "program": "dft", "known_error": "In our tests of r²SCAN on three strongly magnetic metals, the net moment's fall with pressure was within 12% of the measured one in two of them, but three times too small in YFe₂, and in 29 crystals whose d ln m/d ln V was 1 or more, another meta-GGA found no magnetic order in half, and typically differed by a factor of two in the rest."}, "notes": ["The remaining notes are on the crystal's structure and ground state.", "r²SCAN+U can choose the wrong magnetic order, or give one to a crystal that really has none."], "caution": "Some of these results are doubtful; see the notes after them.", "values": {"log_moment_slope_with_log_volume": null, "hydrostatic_bulk_modulus_GPa": null}, "structure": {"cell": {"a": 4.852, "b": 6.63, "c": 18.31, "beta": 90.49}, "sites": [["Ni", "4g", 0.2456, 0.1687, 0.4063], ["P", "2e", 0, 0.2424, 0.25], ["P", "4g", 0.2379, 0.1307, 0.5764], ["P", "4g", 0.2717, 0.4431, 0.1278], ["O", "4g", 0.065, 0.0699, 0.9303], ["O", "4g", 0.0819, 0.3367, 0.0762], ["O", "4g", 0.1511, 0.1186, 0.3055], ["O", "4g", 0.2056, 0.3929, 0.2111], ["O", "4g", 0.2251, 0.3234, 0.6304], ["O", "4g", 0.3597, 0.2057, 0.5054], ["O", "4g", 0.4154, 0.019, 0.1172], ["O", "4g", 0.422, 0.4132, 0.383]], "relaxed_in": "r²SCAN+U (U = 2.4 eV on Ni)", "starting_structure": "a calculated one from the Alexandria database"}, "ground_state": {"method": "r²SCAN+U", "program": "dft", "energy_above_hull_meV_per_atom": 112, "magnetic_order": "ferromagnetic", "kind_of_order_is_decided_in_this_method": false}, "notes_on_the_results": {"notes": ["Under pressure the cell's shape doesn't follow smoothly, so the numbers that follow may be far off, and don't count as results. With 2% less and more volume (steps of 0.02 in ln V), and the shape and atoms relaxed, in the same magnetic order, the pressure changes by +0.95 and −0.87 GPa, which is a bulk modulus of 45.7 GPa. Each 1% of volume changes a by 0.39%, b by 0.35% and c by 0.25%, and the angles too. The integral of the spin density's size, which is 0.14 μB per atom, changes by −6.18% when squeezed and by +6.78% when stretched, so d ln m/d ln V is 3.24. The net moment doesn't change.", "The remaining notes are on the crystal's structure and ground state.", "The magnetic order is undecided, since the lowest states are too close to rank with confidence.", "The ground state's Fermi level lies about 1.0 eV below a gap of about 1.4 eV, with 6 holes between them for every 46 atoms.", "The crystal comes out as a metal with its U, which suits insulators: a U favours moments, and an order of charges or orbitals that would open a gap can be missed."]}, "run_times": {"this_property": ["r²SCAN+U relaxation in a fixed cell, 9 runs (46 atoms, 168 k-points, spin-polarised): from 3.0 min (5 steps) to 7.5 min (6 steps) on 16 vCPUs, summing to 36 min."]}}